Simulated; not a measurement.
{"formula": "Zr2Mn3Fe", "space_group": "Ama2", "property": "Bader charges", "method": {"name": "r²SCAN, with Bader's analysis of the density", "program": "our DFT code", "known_error": "In our tests on over 100 crystals, our DFT code's and VASP's mean charges of an element differed by 0.01 e in the median, and by about 0.3 e at most, in perchlorates, where our DFT code's match a calculation with all the electrons."}, "notes": ["Sites are numbered by element in the order of the structure's list, and are given only where an element's atoms differ by 0.05 e or more.", "A Bader charge is not an oxidation state: in a salt it's usually smaller, and in an alloy it also counts how the atoms share the space.", "Our own script averages the atoms' charges, and gives any maximum of the density on a bond between two like atoms of a non-metal or metalloid to those atoms.", "Electrons between the atoms, as in an electride, count as an atom's unless the density has a maximum there.", "The remaining notes are on the crystal's structure and ground state.", "r²SCAN puts the magnetic metals Cr, Fe and Co too low in energy beside many of their compounds, so one that has been made can seem unstable, most of all where that element is among its competing phases.", "A non-collinear magnetic order, of which none was calculated, may be lower.", "r²SCAN can give a metal moments that are too large, or that the real one lacks, and can choose the wrong order.", "r²SCAN's large moments on Mn made several metals' volumes over 5% too large in our tests."], "caution": "The crystal's structure or ground state is in some doubt; see the notes after the results.", "values": {"mean_charges_e": {"Zr": 1.2, "Mn": -0.52, "Fe": -0.86}, "charges_of_unlike_sites_e": {"Mn1": -0.49, "Mn2": -0.55, "Mn3": -0.51}, "mean_basin_volumes_Å3": {"Zr": 15.6, "Mn": 16.0, "Fe": 16.8}}, "structure": {"cell": {"a": 8.479, "b": 8.976, "c": 5.057}, "sites": [["Zr", "8c", 0.0617, 0.1693, 0], ["Mn", "4b", 0.25, 0.1681, 0.4876], ["Mn", "4b", 0.25, 0.4171, 0.7046], ["Mn", "4b", 0.25, 0.421, 0.212], ["Fe", "4a", 0, 0, 0.4728]], "relaxed_in": "r²SCAN", "starting_structure": "a calculated one from the Alexandria database"}, "ground_state": {"method": "r²SCAN", "program": "our DFT code", "energy_above_hull_meV_per_atom": 70, "magnetic_order": "antiferromagnetic"}, "notes_on_the_results": {"notes": ["The remaining notes are on the crystal's structure and ground state.", "The crystal's relaxation began in space group P6_3/mmc with 12 atoms in the primitive cell, and didn't keep that symmetry.", "Against the structure on which the magnetic orders were first compared, the lowest one's relaxation strains the crystal by up to 3.4% and shifts atoms by up to 0.14 Å."]}, "run_times": {"this_property": ["Our DFT code, r²SCAN single point with Bader charges (24 atoms, 224 k-points, spin-polarised): 2.1 min on 16 vCPUs (AMD EPYC)."]}}